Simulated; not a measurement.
{"formula": "Ca4PdAg2", "space_group": "R-3m", "property": "plasma frequency and Fermi velocity", "method": {"name": "r²SCAN", "program": "The DFT code and BoltzTraP2 26.3.1", "known_error": "In our tests on 28 metals, its plasma frequencies missed the measured ones by 13% in the median and were mostly too high, most of all in the magnets Fe and FeSn, at 1.7 and 2.6 times the measured."}, "notes": ["BoltzTraP2 interpolated the bands from 290 irreducible k-points. The sums over the Fermi surface are at 300 K, without spin–orbit coupling. The plasma frequency is Drude's, unscreened. All electrons are taken to have one mean free path λ, which isn't calculated. Correlations that make electrons heavier are left out."], "structure": {"cell": {"a": 5.112, "c": 25.302}, "sites": [["Ca", "6c", 0, 0, 0.1228], ["Ca", "6c", 0, 0, 0.3726], ["Pd", "3a", 0, 0, 0], ["Ag", "6c", 0, 0, 0.2507]], "relaxed_in": "r²SCAN", "starting_structure": "a calculated one from the Alexandria database"}, "values": {"plasma_frequency_eV": 3.67, "rms_fermi_velocity_1e5_m_per_s": 5.57, "resistivity_times_mean_free_path_1e-16_ohm_m2": 21.2, "lowest_plasma_frequency_eV": 3.5, "highest_plasma_frequency_eV": 3.76, "resistivity_times_mean_free_path_along_best_axis_1e-16_ohm_m2": 20.2, "resistivity_times_mean_free_path_along_worst_axis_1e-16_ohm_m2": 23.5}, "ground_state": {"method": "r²SCAN", "program": "dft", "energy_above_hull_meV_per_atom": 75, "magnetic_order": "none"}, "notes_on_the_results": {"notes": ["The plasma frequency is 3.76 eV in the ab plane and 3.50 along c, with a root mean square of 3.67. On their own k-mesh, these sums have 0.45 states per eV and atom at the Fermi level.", "The resistivity times λ is 20.2 × 10⁻¹⁶ Ω m² in the ab plane and 23.5 along c, with a harmonic mean of 21.2."]}, "run_times": {"this_property": ["r²SCAN single point with band energies, 2 runs (7 atoms, 256 k-points): 17 s (bands at 132 k-points) and 18 s (bands at 58 k-points) on 4 vCPUs (AMD EPYC).", "r²SCAN single point with band energies, 3 runs (7 atoms, 256 k-points): from 6 s (bands at 290 k-points) to 14 s (bands at 320 k-points) on 16 vCPUs, summing to 31 s.", "BoltzTraP2, band interpolation and Boltzmann transport, 3 runs (7 atoms): from 4 s (4 bands, 58 irreducible k-points) to 4 s (5 bands, 290 irreducible k-points) on 4 vCPUs (AMD EPYC), summing to 12 s.", "Together these used 11 vCPU-minutes."]}}